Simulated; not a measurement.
{"formula": "Sr3WN4", "space_group": "Pmn2_1", "property": "Seebeck coefficient against doping and temperature", "of": {"carriers": "holes"}, "method": {"name": "Boltzmann equation at a constant relaxation time, on r²SCAN's bands with spin–orbit coupling", "program": "The DFT code and BoltzTraP2 26.3.1", "known_error": "In our only tests with gaps over 1 eV in r²SCAN, on three oxides and TiCoSb, whose gaps reach 2.2 eV, it fell short of all 14 measured coefficients, typically by a third."}, "notes": ["BoltzTraP2 interpolated the bands from 99 k-points that symmetry leaves distinct, and misses further points near the edges by about 1 meV.", "Each mass is that of one parabolic band with as many holes and the same conductivity or Seebeck coefficient.", "The values without an axis are for grains of all orientations side by side.", "While one sign of carrier conducts, the coefficient depends on how the relaxation time changes with energy, and not on its length. The second set of values has scattering in proportion to the density of states, which in doped crystals missed measurements by more, nearly always falling short, and sometimes had the wrong sign.", "Doping only moves the Fermi level in the static crystal's bands, which is crude at 10²¹ per cm³. Phonon drag and polarons are left out, and whether the crystal can be so doped or so heated isn't calculated.", "The remaining notes are on the crystal's structure and ground state.", "The gap in r²SCAN is typically 20 to 30% too narrow, by our tests."], "caution": "The crystal's structure or ground state is in some doubt; see the notes after the results.", "structure": {"cell": {"a": 7.922, "b": 6.885, "c": 5.69}, "sites": [["Sr", "2a", 0, 0.1437, 0], ["Sr", "4b", 0.2433, 0.3255, 0.4989], ["W", "2a", 0, 0.821, 0.4662], ["N", "2a", 0, 0.0878, 0.5459], ["N", "2a", 0, 0.8161, 0.142], ["N", "4b", 0.2023, 0.692, 0.5525]], "relaxed_in": "r²SCAN", "starting_structure": "a calculated one from the Open Quantum Materials Database"}, "values": {"net_doping_per_cm3": [1e+18, 1e+19, 1e+20, 1e+21], "seebeck_coefficient_microvolt_per_K": {"300 K": [613, 415, 226, 95], "600 K": [736, 538, 343, 172], "900 K": [804, 605, 408, 221]}, "seebeck_coefficient_with_scattering_by_density_of_states_microvolt_per_K": {"300 K": [544, 347, 160, 10], "600 K": [645, 447, 251, 74], "900 K": [713, 515, 318, 131]}, "seebeck_coefficient_by_axis_microvolt_per_K": {"a": {"300 K": [624, 426, 238, 110], "600 K": [747, 549, 354, 177], "900 K": [799, 601, 403, 211]}, "b": {"300 K": [608, 411, 220, 74], "600 K": [713, 515, 319, 142], "900 K": [771, 572, 375, 185]}, "c": {"300 K": [609, 411, 224, 116], "600 K": [767, 570, 376, 214], "900 K": [856, 658, 461, 275]}}, "conductivity_over_relaxation_time_1e18_per_ohm_m_s": {"300 K": [0.011, 0.11, 1.1, 8.1], "600 K": [0.0076, 0.076, 0.74, 6.2], "900 K": [0.0053, 0.053, 0.52, 4.7]}, "conductivity_over_relaxation_time_by_axis_1e18_per_ohm_m_s": {"a": {"300 K": [0.0091, 0.091, 0.9, 7.8], "600 K": [0.007, 0.07, 0.69, 6.1], "900 K": [0.005, 0.05, 0.49, 4.4]}, "b": {"300 K": [0.017, 0.17, 1.6, 11], "600 K": [0.011, 0.1, 1.0, 7.8], "900 K": [0.0064, 0.064, 0.63, 5.3]}, "c": {"300 K": [0.007, 0.069, 0.66, 5.1], "600 K": [0.0052, 0.052, 0.52, 4.6], "900 K": [0.0045, 0.045, 0.45, 4.3]}}, "fermi_level_below_the_valence_band_top_eV": {"300 K": [-0.12, -0.06, 0.01, 0.11], "600 K": [-0.31, -0.19, -0.07, 0.07], "900 K": [-0.54, -0.36, -0.18, 0.01]}, "conductivity_mass_in_electron_masses": {"300 K": [2.6, 2.6, 2.6, 3.5], "600 K": [3.7, 3.7, 3.8, 4.6], "900 K": [5.3, 5.3, 5.4, 6.0]}, "seebeck_mass_in_electron_masses": {"300 K": [2.5, 2.5, 2.6, 3.4], "600 K": [3.3, 3.3, 3.3, 3.7], "900 K": [3.7, 3.7, 3.7, 3.8]}, "highest_power_factor_over_relaxation_time_1e10_W_per_m_K2_s": {"300 K": 7.2, "600 K": 18, "900 K": 23}, "doping_at_that_power_factor_per_cm3": {"300 K": 1e+21, "600 K": 1e+21, "900 K": 1e+21}, "seebeck_coefficient_at_that_power_factor_microvolt_per_K": {"300 K": 95, "600 K": 172, "900 K": 221}, "with_a_coefficient_of_at_least_100_microvolt_per_K": {"highest_power_factor_over_relaxation_time_1e10_W_per_m_K2_s": {"300 K": 7.0}, "doping_at_that_power_factor_per_cm3": {"300 K": 8e+20}, "seebeck_coefficient_at_that_power_factor_microvolt_per_K": {"300 K": 100}}, "gap_of_these_bands_eV": 2.47}, "ground_state": {"method": "r²SCAN", "program": "dft", "energy_above_hull_meV_per_atom": 49, "magnetic_order": "none"}, "notes_on_the_results": {"notes": ["The bands have a gap of 2.47 eV, against a gap of 2.47 eV without spin–orbit coupling.", "Within 0.3 eV of their top, the valence bands have maxima at the zone-boundary point k = (0, 0.5, 0) (one valley), at a point near k = (0, 0.28, 0) (2 valleys, in one spin–orbit branch, 0.15 eV lower), at the zone-boundary point k = (0.5, 0.5, 0) (one valley, in one spin–orbit branch, 0.16 eV lower), at the zone-boundary point k = (0, 0.5, 0) (one valley, in one spin–orbit branch, 0.16 eV lower) and further off at other points. Here k is in the reciprocal axes of the conventional cell. Valleys with a barrier of under 15 meV between them count as one. Where the coupling parts the spins, a valley that is named for a point may lie beside it.", "The highest power factor is sought among the dopings of 10¹⁷ to 10²¹ per cm³ that give the coefficient the carriers' own sign, and leave the Fermi level within 0.5 eV of the gap. At 300, 600 and 900 K it is still rising at one of those limits. At 300 K its coefficient is under 100 μV/K in size, so the carriers' own conduction of heat would leave a poor thermoelectric.", "The remaining notes are on the crystal's structure and ground state.", "The crystal lies 49 meV per atom above another structure of this formula, one built by analogy with a form of Sr₃MoN₄, in space group C2/c."]}, "run_times": {"this_property": ["r²SCAN+SOC single point with band energies, 3 runs (16 atoms, 36 k-points): from 29 s (bands at 30 k-points) to 51 s (bands at 80 k-points) on 16 vCPUs (AMD EPYC), summing to 1.8 min.", "BoltzTraP2, band interpolation and Boltzmann transport (16 atoms, 28 bands, 99 irreducible k-points): 7 s on 4 vCPUs (AMD EPYC).", "BoltzTraP2, band interpolation and search for valleys (16 atoms, 28 bands, 99 irreducible k-points): 3 s on 4 vCPUs (AMD EPYC).", "Together these used 30 vCPU-minutes."]}}